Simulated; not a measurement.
{"film": "amorphous InGaZnO₄", "defect": "one added H", "method": "Plane-wave PAW DFT in VASP 6.6.1, with the potentials In_d, Ga_d_GW, Zn, O and H, at 450 eV, in a periodic amorphous cell of about 72 metal atoms, made self-consistent at the one k-point (¼, ¼, ¼). Each run begins with a rough one in PBEsol, which in a charged cell gives a BRMIX warning, as it starts from neutral atoms. Every run is a single point at a structure that r²SCAN relaxed in our DFT code, in a cell that a learned potential had quenched. A defect's structure is a minimum from a search about one site. It needn't be the lowest there, nor its charge the stable one. The cell has one defect for about 100 O, and a uniform background cancels any charge. Its O are matched to the perfect film's by the least movement, which also names any vacant site, and a distance from the defect is from the nearest of that site and its H. r²SCAN and LAK are meta-GGAs, and HSE06 is a screened hybrid. A quadrupole coupling, as NMR sees it, is C_Q = eQV_zz/h, where V_zz is the largest principal value in size of the electric field gradient at the nucleus, with the atoms at rest and no spin. η is that tensor's asymmetry, from 0 to 1, and near 1 the sign of C_Q means little. Q is 2.85783 for ²H, −25.58 for ¹⁷O, 772 for ¹¹⁵In, 107 for ⁷¹Ga and 122 for ⁶⁷Zn, in mb (Pyykkö, Mol. Phys. 116, 1328, 2018), the last good to 8%. The cores are frozen, so their polarisation is left out. The atoms described are any H, any hydroxyl's O, the nearest metal to any H on metal and, where electrons are trapped, the nearby metal or pair of metals whose spheres gain most s electrons in r²SCAN. Beside an H, those must also match the metals that hold the electrons in our DFT code. If that leaves no O or no metal, the most changed one is added, which is that within 4 Å whose 1s level the defect moves most, up or down. In, Ga and Zn count as bonded to O within 2.65, 2.35 and 2.5 Å, and to H within 2.45, 2.2 and 2.25, and H to O within 1.3.", "film's_making": "The film is modelled by 8 cubic, periodic and stoichiometric cells of 168 atoms, with no surface and no hydrogen of their own. A learned potential cooled each from a melt, at 10 K/ps from 1,900 to 700 K, at no pressure. r²SCAN relaxed the cells to zero pressure, though a cube keeps a shear stress of about 1 GPa, and aged them: it put a vacancy (neutral, and +2) or a proton at each O, or a hydride beside each metal atom, relaxed, undid that and relaxed again, and kept any form that was over 0.04 eV lower with no O–O or metal–metal bond. A wider search can still find lower ones. A sputtered or ALD film isn't made so, and its structure may differ.", "known_errors": "Against PySCF's r²SCAN with all electrons in 11 small molecules, the gradients at In, Ga and Zn were on average 10 to 12% too small with the usual potentials, and 2 to 4% with semicore ones, which free the next s and p shells. With either they were about 4% too small at O, and 3% too large at H. In four cells of amorphous InGaZnO₄, semicore potentials raised In's by 10%, Ga's by 9% and Zn's by 4%. No value here is corrected for that. In five defects' cells with the usual potentials, a cutoff of 600 eV or four k-points moved an element's in r²SCAN by under 1% on average. No larger cell was tried, and no second code has repeated a film.", "lab_check": "Against seven measured couplings of Zn, Ga and O in crystalline oxides and hydroxides, r²SCAN's median miss was 20%, which misses our bar of 15%, LAK's 20% and HSE06's 18%. r²SCAN's were 20 to 26% too small at three Ga, 43% at the one Zn, and up to 17% too large at three O. With semicore potentials, which we tried afterwards, its median miss was 18%. We found none at In or H, or in a film.", "series": "Quadrupole couplings: added H atoms in amorphous InGaZnO₄", "cell": {"name": "cell 5, site 152", "atoms_with_no_defect": "In24 Ga24 Zn24 O96", "side_Å": 12.84, "film's_density_g/cm³": 5.84}, "charge": "−1", "hydrogen_is": "a hydroxyl", "atoms_within_4_Å_of_the_defect_or_described_below,_by_their_numbers_in_this_cell,_xyz_in_Å": "H 168: 0.00 0.00 0.00; O 155: -0.71 0.12 -0.66; O 146: 0.38 0.90 1.83; O 140: 1.49 -1.73 -0.09; Ga 47: -0.15 -0.11 -2.47; Ga 24: -0.63 2.36 1.09; In 12: -2.62 -0.52 0.25; Zn 65: 0.18 -2.51 1.01; O 143: -1.39 -1.71 1.72; Ga 39: 2.61 -0.48 -0.97; O 114: 1.62 0.41 -2.41; O 135: -2.26 1.13 1.52; O 86: 2.79 1.10 -0.01; In 1: -1.10 -0.06 3.01; O 118: -0.19 -1.95 -2.80; O 124: -1.60 3.13 -0.41; O 147: -1.44 1.02 -3.12; O 152: 0.87 3.50 0.56; In 6: 2.18 2.78 -1.01; O 92: -2.83 -2.02 -1.25; In 11: 2.17 0.98 2.89; In 8: -2.77 2.09 -1.82; In 21: 5.05 -1.50 -1.69", "about_this_form": ["In r²SCAN this form's highest filled level lies over the conduction edge or within 0.3 eV of it, so in a larger cell the band may take its electrons.", "Its H is bonded as at charge +1, and metals nearby trap the two further electrons. Except in Ga-rich films with no In, such forms nearly always lie over their site's form at +1 in HSE06, even with the Fermi level at the conduction edge.", "The film doesn't go back once this defect is undone, so its changes include a lasting rearrangement."], "nuclei": [{"nucleus": "²H of atom 168", "is": "a hydroxyl's H", "neighbours_(and_how_many_O_each_metal_has)": "nearest O at 0.974 and 2.08 Å; its O has Ga at 1.91 Å (4 O), In at 2.21 Å (6 O)", "C_Q_MHz": {"r²SCAN": 0.266, "LAK": 0.265, "HSE06": 0.267}, "η": {"r²SCAN": 0.08, "LAK": 0.08, "HSE06": 0.08}}, {"nucleus": "¹⁷O of atom 155", "is": "a hydroxyl's O", "neighbours_(and_how_many_O_each_metal_has)": "Ga at 1.91 Å (4 O), In at 2.21 Å (6 O); H at 0.974 Å", "from_the_defect_Å": 0.97, "in_the_perfect_film": "Ga at 1.89 Å (4 O), Ga at 1.90 Å (4 O), In at 2.28 Å (6 O)", "moved_from_there_Å": 0.29, "in_the_perfect_film_in_r²SCAN": {"C_Q_MHz": 3.62, "η": 0.38}, "C_Q_MHz": {"r²SCAN": -6.06, "LAK": -6.28, "HSE06": -6.08}, "η": {"r²SCAN": 0.94, "LAK": 0.83, "HSE06": 0.98}}, {"nucleus": "⁷¹Ga of atom 39", "is": "a metal with a share of the trapped electrons", "neighbours": "O at 1.86, 1.89 and 1.96 Å; nearest metal In at 2.74 Å", "from_the_defect_Å": 2.82, "in_the_perfect_film": "O at 1.81, 1.82, 1.89 and 1.92 Å; nearest metal Ga at 3.10 Å", "moved_from_there_Å": 1.95, "s_electrons_gained_in_r²SCAN": 0.12, "in_the_perfect_film_in_r²SCAN": {"C_Q_MHz": 20.6, "η": 0.67}, "C_Q_MHz": {"r²SCAN": -17.5, "LAK": -18.7, "HSE06": -18.3}, "η": {"r²SCAN": 0.7, "LAK": 0.72, "HSE06": 0.72}}, {"nucleus": "¹¹⁵In of atom 21", "is": "a metal with a share of the trapped electrons", "neighbours": "O at 2.13, 2.15, 2.17 and 2.22 Å; nearest metal Ga at 2.74 Å", "from_the_defect_Å": 5.53, "in_the_perfect_film": "O at 2.05, 2.08, 2.12, 2.16 and 2.20 Å; nearest metal Zn at 2.96 Å", "moved_from_there_Å": 0.53, "s_electrons_gained_in_r²SCAN": 0.06, "in_the_perfect_film_in_r²SCAN": {"C_Q_MHz": -102, "η": 0.7}, "C_Q_MHz": {"r²SCAN": 295, "LAK": 296, "HSE06": 313}, "η": {"r²SCAN": 0.2, "LAK": 0.26, "HSE06": 0.23}}], "other_atoms_within_4_Å": {"columns": "the atom (and its neighbours), its distance from the defect in Å, C_Q in MHz in the perfect film in r²SCAN, the same here in r²SCAN, LAK and HSE06, and η here in r²SCAN", "rows": ["O 146 (In2Ga, was In2Ga2) 2.08 2.50 -4.38 -4.23 -4.50 0.77", "O 140 (InGaZn) 2.29 5.81 4.91 4.46 5.09 0.65", "Ga 47 (4 O) 2.48 -13.4 18.3 18.6 19.1 0.78", "Ga 24 (5 O) 2.67 -19.6 11.8 11.9 12.1 0.70", "In 12 (6 O) 2.68 -148 140 140 148 0.83", "Zn 65 (3 O, was 4 O) 2.71 42.7 51.8 52.8 52.6 0.23", "O 143 (In2GaZn) 2.80 -2.03 -2.00 -1.92 -2.05 0.51", "O 114 (InGa2, was In2Ga) 2.94 -4.78 4.55 4.28 4.73 0.44", "O 135 (In3Ga) 2.95 2.11 1.67 1.54 1.76 0.82", "O 86 (InGaZn) 3.00 5.69 4.37 4.10 4.58 0.88", "In 1 (5 O) 3.21 319 258 255 274 0.21", "O 118 (Ga2Zn) 3.42 5.76 5.82 5.43 5.99 0.40", "O 124 (In2Ga2) 3.54 2.73 2.78 2.62 2.90 0.53", "O 147 (In2Ga, was In3Ga) 3.59 -2.15 4.96 4.54 5.26 0.57", "O 152 (InGaZn) 3.65 3.59 1.91 -1.85 2.04 0.99", "In 6 (5 O, was 6 O) 3.67 270 314 311 330 0.67", "O 92 (In3Ga) 3.70 -2.23 2.68 2.51 2.78 0.69", "In 11 (5 O) 3.74 126 154 152 160 0.99", "In 8 (5 O) 3.92 -99 -55 55 -60 0.98"]}, "run_times": ["r²SCAN ground state, with core levels and field gradients, in VASP, 2 runs (168 to 169 atoms): 475 to 502 s each on 16 vCPUs (AMD EPYC, Intel Xeon).", "LAK ground state, with core levels and field gradients, in VASP (169 atoms): 1,029 s on 16 vCPUs (AMD EPYC).", "HSE06 ground state, with core levels and field gradients, in VASP (169 atoms): 3,805 s on 16 vCPUs (AMD EPYC)."]}